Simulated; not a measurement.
{"formula": "La6AgIn", "space_group": "I4/mmm", "property": "relaxed structure and formation energy", "method": {"name": "r²SCAN", "program": "dft", "known_error": "On alloys and other crystals with few anions or none in our tests, it missed measured formation enthalpies by 0.05 eV per atom and volumes by 1.5% on average. Its competing phases and elements may have used any of our builds. Put on one zero, their energies agreed within 0.13 meV per atom in nine of ten, but about one magnetic run in fifty ended in another state."}, "notes": ["The hull is built from a list of measured and predicted phases of these elements, in the same method. Most of those were relaxed by a learned potential and then loosely by DFT, which in a few left the potential's cell as it was.", "In our tests the cohesive energies of 22 transition metals missed by 0.4 eV per atom on average, and a compound carries its elements' errors in proportion.", "The states at the Fermi level are averaged over about 0.1 eV.", "A label such as La1 counts that element's sites, in the structure's order.", "The formation energy is relative to double hcp La, fcc Ag and tetragonal In.", "Our list of phases has no other structure of this formula, so none was compared."], "structure": {"cell": {"a": 5.675, "c": 16.23}, "sites": [["La", "4e", 0, 0, 0.2769], ["La", "8g", 0, 0.5, 0.1105], ["Ag", "2a", 0, 0, 0], ["In", "2b", 0, 0, 0.5]], "relaxed_in": "r²SCAN", "before_relaxation": {"source": "a calculated one from the Alexandria database", "space_group": "I4/mmm", "cell": {"a": 5.43, "c": 17.965}, "sites": [["La", "4e", 0, 0, 0.2525], ["La", "8g", 0, 0.5, 0.1099], ["Ag", "2a", 0, 0, 0], ["In", "2b", 0, 0, 0.5]]}}, "values": {"formation_energy_eV_per_atom": -0.216, "energy_above_hull_meV_per_atom": 48, "cohesive_energy_eV_per_atom": 3.82, "band_gap_eV": 0.0, "states_at_fermi_level_per_eV_per_atom": 0.99, "unenhanced_sommerfeld_coefficient_mJ_per_K2_per_mol_of_atoms": 2.33, "density_g_per_cm3": 6.71, "volume_Å3_per_atom": 32.67, "magnetic_order": "none", "dimensions_of_bonding": 3, "is_polar": false, "nearest_neighbours_Å": {"La–Ag": 3.36, "La–In": 3.36, "La–La": 3.38}, "neighbours": {"La1": "12 La (4 at 3.38, 4 at 3.92 and 4 at 4.11 Å) and 1 In at 3.62 Å", "La2": "2 Ag at 3.36 Å, 2 In at 3.36 Å and 9 La at 3.38 to 4.01 Å", "Ag": "8 La at 3.36 Å [cube]", "In": "10 La (8 at 3.36 and 2 at 3.62 Å)"}, "lowest_mixture_of_other_formulas": [{"formula": "La3In", "space_group": "P6_3/mmc", "share_of_atoms": 0.5, "formation_energy_eV_per_atom": -0.392, "structure_is_by_analogy": true}, {"formula": "La2Ag", "space_group": "Pnma", "share_of_atoms": 0.375, "formation_energy_eV_per_atom": -0.181, "structure_is_by_analogy": true}, {"formula": "La", "share_of_atoms": 0.125}], "energy_above_that_mixture_meV_per_atom": 48}, "notes_on_the_results": {"notes": ["DFT reaches this structure both by itself and after a learned potential has taken the relaxation's first steps. No distortion of lower symmetry was looked for, except any that an order of spins or orbitals brings, so the crystal may be unstable against one.", "The La₃In in the mixture lies 6 meV per atom below a measured form, which is in space group Pm-3m (COD 1538828).", "No lower state came from starting with parallel or opposed spins."]}, "run_times": {"relaxation_and_ground_state": ["The learned potential PET-MAD, first guess at the structure, which DFT may not use (8 atoms): 15 s on 4 vCPUs (AMD EPYC).", "r²SCAN single point, 18 runs: from 10 s (8 atoms, 147 k-points, light settings) to 55 s (16 atoms, 72 k-points, spin-polarised, light settings) on 4 vCPUs (AMD EPYC), summing to 6.8 min.", "r²SCAN relaxation, 4 runs (8 atoms, 147 k-points, spin-polarised): from 22 s (8 steps) to 62 s (11 steps) on 16 vCPUs (AMD EPYC), summing to 2.8 min.", "r²SCAN relaxation, 3 runs (8 atoms, 2 steps): from 13 s (147 k-points) to 27 s (75 k-points, spin-polarised) on 4 vCPUs (AMD EPYC), summing to 54 s.", "r²SCAN single point with band energies (8 atoms, 200 k-points, bands at 87 k-points): 22 s on 4 vCPUs (AMD EPYC).", "Together these used 78 vCPU-minutes."]}}